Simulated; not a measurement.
{"formula": "CsRa2Cr2F11", "space_group": "I4/mmm", "property": "relaxed structure and formation energy", "method": {"name": "r²SCAN+U (U = 1 eV on Cr)", "program": "dft", "known_error": "On oxides and halides with a U in our tests, it missed measured formation enthalpies by 0.03 eV per atom and volumes by 1% on average."}, "notes": ["DFT took every step of the relaxation. No distortion of lower symmetry was looked for, except any that an order of spins or orbitals brings, so the crystal may be unstable against one.", "The values with spin–orbit coupling rest on a further run, with no atom moved and the spins started along c. All the others leave it out.", "The hull is built from a list of measured and predicted phases of these elements, in the same method. Most of those were relaxed by a learned potential and then loosely by DFT, which in a few left the potential's cell as it was.", "The energies of the metals with a U, and of O₂, F₂ and Cl₂, each have a shift that is fitted to measured formation enthalpies.", "In our tests on fluorides of Cr and Co, the method favoured the metal's higher valence by about 0.2 eV per metal atom, which bears on the energy above the hull.", "A label such as F1 counts that element's sites, in the structure's order.", "The formation energy is relative to bcc Cs, bcc Ra, Cr's fitted energy and F₂'s fitted energy.", "Our list of phases has no other structure of this formula, so none was compared.", "Nearly all the compounds of Ra from which the hull is built are copies of like elements' compounds, so a missing competing phase is likelier than usual.", "Radium has no stable isotope, so this crystal is radioactive.", "In our tests on five chlorides and bromides, the gap in r²SCAN with a U was up to 1.5 eV too narrow. We have tested no fluoride, whose gap may be several eV too narrow.", "r²SCAN+U can choose the wrong magnetic order, or give one to a crystal that really has none."], "values": {"formation_energy_eV_per_atom": -3.528, "energy_above_hull_meV_per_atom": 0, "band_gap_eV": 4.08, "gap_is_direct": false, "least_direct_gap_eV": 4.13, "density_g_per_cm3": 5.16, "volume_Å3_per_atom": 18.06, "magnetic_order": "antiferromagnetic", "kind_of_order_is_decided_in_this_method": true, "net_moment_μB_per_formula_unit": 0.0, "formation_energy_with_spin_orbit_eV_per_atom": -3.526, "band_gap_with_spin_orbit_eV": 4.08, "dimensions_of_bonding": 3, "is_polar": false, "nearest_neighbours_Å": {"Cr–F": 1.91, "Ra–F": 2.84, "Cs–F": 3.16}, "neighbours": {"Cs": "8 F at 3.16 Å [CsF₈ cube; 2 more F at 3.86 Å]", "Ra": "12 F (8 at 2.84 and 4 at 3.07 Å) [distorted RaF₁₂ cuboctahedron]", "Cr": "6 F (5 at 1.91 and 1 at 1.92 Å) [CrF₆ octahedron, angles 87 to 93°]", "F1": "2 Cr at 1.92 Å (180° apart)", "F2": "1 Cr at 1.91 Å and 4 Ra at 3.07 Å", "F3": "1 Cr at 1.91 Å, 2 Ra at 2.84 Å and 1 Cs at 3.16 Å"}, "shortest_distances_of_other_pairs_Å": {"Ra–Cr": 3.62, "Cr–Cr": 3.83}, "lowest_mixture_of_other_formulas": [{"formula": "RaCrF5", "space_group": "P2_12_12_1", "share_of_atoms": 0.656, "formation_energy_eV_per_atom": -3.588, "structure_is_by_analogy": true}, {"formula": "Cs2CrF5", "space_group": "P4/mmm", "share_of_atoms": 0.25, "formation_energy_eV_per_atom": -3.122, "structure_is_by_analogy": true}, {"formula": "RaF2", "space_group": "Fm-3m", "share_of_atoms": 0.094, "formation_energy_eV_per_atom": -4.086}], "energy_above_that_mixture_meV_per_atom": -10}, "structure": {"cell": {"a": 6.133, "c": 15.37}, "sites": [["Cs", "2a", 0, 0, 0], ["Ra", "4d", 0, 0.5, 0.25], ["Cr", "4e", 0, 0, 0.3753], ["F", "2b", 0, 0, 0.5], ["F", "4e", 0, 0, 0.251], ["F", "16m", 0.2202, 0.2202, 0.3682]], "relaxed_in": "r²SCAN+U (U = 1 eV on Cr)", "before_relaxation": {"source": "a guess, made by putting other elements into another crystal's structure, with its cell estimated from like compounds, by learned potentials and a fit to DFT's volumes", "space_group": "I4/mmm", "cell": {"a": 6.09, "c": 15.369}, "sites": [["Cs", "2a", 0, 0, 0], ["Ra", "4d", 0, 0.5, 0.25], ["Cr", "4e", 0, 0, 0.3736], ["F", "2b", 0, 0, 0.5], ["F", "4e", 0, 0, 0.2483], ["F", "16m", 0.2246, 0.2246, 0.3654]]}}, "notes_on_the_results": {"notes": ["Through its 12 F, Ra shares faces with 4 Ra and 4 Cr, and corners with 4 Ra. Through its 6 F, Cr shares faces with 4 Ra, and a corner with 1 Cr (Cr–F–Cr 180°). That count leaves out Cs.", "The relaxed crystal is itself among the listed phases, one built by analogy with a form of CsBa₂Cr₂F₁₁.", "Occupations of the d shells' natural orbitals, out of 1 for each spin, with U = 1 eV on Cr: Cr, majority 0.98, 0.97 × 2, 0.25, 0.24 and minority 0.20, 0.19, 0.09 × 3.", "The band gap is indirect, from the zone-boundary point k = (0.5, 0.5, 0.5) to the zone-boundary point k = (0, 0, 1). The least direct gap lies at the zone-boundary point k = (0, 0, 1). Here k is in the reciprocal axes of the conventional cell."]}, "run_times": {"relaxation_and_ground_state": ["r²SCAN+U single point, 11 runs: from 23 s (16 atoms, 32 k-points, light settings) to 1.9 min (16 atoms, 147 k-points, spin-polarised) on 4 vCPUs (Intel Xeon), summing to 8.3 min.", "r²SCAN+U single point, 2 runs (32 atoms, 32 k-points, spin-polarised, light settings): 15 to 32 s each on 16 vCPUs (Intel Xeon).", "r²SCAN+U relaxation (16 atoms, 32 k-points, spin-polarised, 8 steps): 31 s on 16 vCPUs (AMD EPYC).", "r²SCAN+U single point with band energies, 2 runs (16 atoms, 147 k-points, spin-polarised): 21 s (bands at 15 k-points) and 35 s (bands at 41 k-points) on 16 vCPUs.", "r²SCAN+U single point with band energies (16 atoms, 32 k-points, bands at 10 k-points, spin-polarised): 66 s on 4 vCPUs (Intel Xeon).", "r²SCAN+U+SOC single point with band energies (16 atoms, 32 k-points, bands at 10 k-points): 38 s on 16 vCPUs (AMD EPYC).", "Together these used 83 vCPU-minutes."]}}